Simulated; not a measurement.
{"material": "amorphous SiO₂/largely crystalline HfO₂ with an oxide layer of 75% Pb and 25% Sc", "family": "dipole layers between amorphous silica and largely crystalline hafnia", "design": {"dopant": "Sc", "codopant": "Pb", "share": 75}, "added_cations_1e14_per_cm2": {"Pb": 5.44, "Sc": 1.81}, "method": "Learned potentials made this structure. NEP89 quenched the two films, and PET-MAD relaxed them, and then, with every mass set to 25 u, melted the middle of the stack at 5000 K, held it at 3200 K for 4.5 ps, cooled it to 1400 K in 9 ps and then to 100 K, and relaxed it. r²SCAN at 500 eV (PAW, Γ point, dipole correction) then relaxed it for up to 12 steps, towards 0.12 eV/Å. Atoms tagged 0 stayed where the potentials put them, and those tagged 2 moved as one body. The undoped stacks' and crystalline oxides' values were calculated beforehand in the DFT code, with the same PAW files. A threshold shift is the vacuum step of a blank, which is the same stack with a layer of HfO₂, less this stack's.", "check_against_measurements": "This method missed its check: for six elements, differences between mean shifts were 0.32 V off, where 0.25 was allowed and predicting no change gives 0.44. That supports a large change's direction, and not its size. The other quantities are unchecked. No measured shift was compared for Pb. Measured with Sc alone, in other stacks: −0.05 V for a whole film of its oxide, with fixed charge taken out (Adachi et al., ECS Transactions 11(4), 157, 2007).", "limits": "There is no silicon channel, gate metal or fixed charge, and the layer was put at the interface by hand. The potentials have no explicit long-range electrostatics. PET-MAD's energies favour large dipoles more than r²SCAN's do, so it probably exaggerates differences between layers. The slab's free faces can set its gap. The melt's height is fixed by an assumed volume for each oxide, which the added thickness mostly repeats.", "note": "This is one small glass. Its step scatters from glass to glass by 0.6 to 1.2 V, depending on the layer, so only the mean of many is a prediction. A state's shares are as the DFT code divides it among the atoms, and another division would give other shares.", "zero_of_the_shifts": "The blank only adds HfO₂ to HfO₂, which should shift nothing, yet its vacuum step lies 0.26 ± 0.05 V from that of the stack with no layer, for an unknown cause. So the zero of these shifts is unsure by about that much, and those from the blank were mostly more negative than the measured ones.", "threshold_shift_of_all_cells_V": {"mean": -0.781, "standard_error": 0.069, "cells": 127, "mean_from_the_stack_with_no_layer": -0.507}, "r2SCAN": {"vacuum_step_hafnia_less_silica_eV": -0.67, "slab_gap_eV": 3.27, "highest_filled_state_shares": {"O": 0.88, "Si": 0.0, "Hf": 0.07, "Pb": 0.05, "Sc": 0.0}, "lowest_empty_state_shares": {"O": 0.42, "Si": 0.02, "Hf": 0.05, "Pb": 0.5, "Sc": 0.01}, "threshold_shift_V": -0.329, "largest_force_left_eV_per_angstrom": 0.351, "dopants": {"Pb": {"effective_coordination_number": 3.54, "oxygen_bond_angstrom": 2.376, "share_of_its_oxygens_on_Si": 0.24, "share_of_its_oxygens_on_Hf": 0.76}, "Sc": {"effective_coordination_number": 5.27, "oxygen_bond_angstrom": 2.094, "share_of_its_oxygens_on_Si": 0.18, "share_of_its_oxygens_on_Hf": 0.82}}, "Si_O_Si_bridges": 45, "oxygens_on_one_Si": 6, "O_O_bonds": 0}, "structure_from_the_learned_potentials": {"cell_angstrom": [10.5, 10.5, 29.0], "elements": "O O Si Si Si Si O Si O O O Si O O O O O O O O Si Si Si Si O O O O O O O Si O O O O O O Si O Si O O O Si Si Si Si O O Si Si Si O O O Si O O O O O O Si Si Si O O O O O O Hf O O O Hf O Hf O O Hf Hf O Hf O O O O Hf O Hf Hf O O O O O O O O O O O O O O O O Hf O O Hf Hf O Hf O O O O Hf Hf Hf O Hf Hf Hf Hf O O O O O O Hf O O O O Hf Hf O O Hf O O Pb O O O Pb Pb O Sc O O O Pb Pb Pb Sc", "tags": "01000011111001110101001001000010001001101101101111101111101100010011000011211122222122212221112211222121211111121222211212121221121122211211212111111111111111111", "positions_angstrom": [[1.488, 1.186, 6.946], [3.628, 1.598, 9.679], [5.208, 3.607, 6.29], [2.001, 6.512, 8.511], [0.108, 1.765, 7.641], [2.524, 10.424, 6.72], [10.287, 3.472, 11.464], [8.416, 0.78, 11.98], [3.47, 3.653, 11.383], [1.632, 10.198, 10.561], [7.586, 2.177, 11.835], [10.142, 4.735, 7.94], [2.964, 9.984, 8.239], [8.431, 7.83, 10.777], [4.635, 9.824, 10.451], [8.246, 0.3, 13.53], [0.076, 7.246, 5.146], [9.191, 7.31, 13.429], [6.92, 10.474, 6.159], [6.601, 9.464, 15.288], [5.449, 0.636, 6.492], [6.545, 5.991, 6.432], [4.449, 4.92, 11.633], [3.738, 6.014, 6.155], [5.057, 3.62, 7.907], [6.556, 3.623, 9.849], [7.717, 6.801, 5.676], [5.443, 2.107, 5.813], [2.614, 6.814, 5.322], [1.752, 9.341, 5.788], [1.974, 7.453, 9.867], [5.653, 4.68, 8.97], [9.348, 0.839, 7.131], [1.266, 7.563, 7.515], [7.99, 10.333, 10.741], [9.539, 5.99, 7.12], [3.376, 6.123, 7.74], [5.972, 10.244, 12.828], [9.482, 4.651, 10.812], [9.103, 8.836, 6.261], [4.534, 10.074, 12.102], [0.232, 1.622, 9.262], [10.342, 3.314, 7.16], [10.019, 0.818, 11.778], [6.97, 3.589, 11.397], [9.23, 7.217, 6.076], [3.289, 2.071, 11.174], [6.729, 0.145, 14.218], [4.791, 5.451, 10.122], [9.189, 4.514, 9.236], [0.696, 1.057, 10.711], [4.172, 0.146, 9.118], [1.028, 8.713, 10.342], [8.062, 4.777, 11.624], [3.72, 8.939, 12.87], [0.395, 8.344, 11.811], [9.564, 7.372, 11.88], [7.96, 9.428, 8.356], [1.722, 1.994, 11.514], [10.206, 9.052, 9.436], [6.523, 4.466, 5.864], [3.907, 4.44, 5.727], [3.986, 0.092, 5.973], [8.606, 9.157, 9.807], [1.427, 7.761, 5.898], [8.323, 10.082, 6.929], [5.752, 4.146, 12.32], [3.791, 5.948, 12.625], [5.176, 6.732, 5.965], [1.083, 5.178, 8.551], [6.45, 5.825, 8.082], [5.37, 0.556, 8.112], [0.518, 6.171, 19.326], [3.977, 6.116, 17.978], [7.581, 4.146, 22.031], [2.198, 3.618, 16.347], [2.892, 4.194, 18.27], [7.254, 5.423, 18.464], [7.582, 7.926, 23.41], [0.586, 6.68, 21.829], [4.081, 4.151, 22.041], [5.832, 5.262, 22.314], [4.079, 7.929, 23.416], [4.866, 0.791, 17.589], [5.832, 0.018, 22.323], [0.581, 4.15, 22.04], [9.331, 1.381, 23.803], [1.566, 5.822, 17.448], [2.33, 1.385, 23.81], [4.081, 2.681, 23.434], [5.831, 1.383, 23.8], [0.85, 1.957, 19.736], [8.674, 4.081, 18.739], [7.008, 2.79, 18.798], [2.331, 9.078, 23.847], [2.331, 3.83, 23.854], [5.577, 5.979, 20.213], [4.006, 1.134, 12.259], [9.328, 3.826, 23.852], [0.584, 9.404, 22.03], [4.074, 1.432, 21.847], [0.871, 8.875, 16.945], [2.33, 6.635, 23.794], [0.861, 3.776, 18.76], [7.58, 1.428, 21.845], [4.701, 3.645, 17.315], [7.586, 0.548, 17.677], [9.412, 5.266, 20.232], [0.473, 0.783, 18.229], [5.493, 9.272, 16.983], [1.964, 7.178, 14.928], [4.069, 6.68, 21.83], [2.375, 7.627, 16.99], [0.583, 7.928, 23.415], [5.833, 9.074, 23.842], [2.331, 0.024, 22.328], [7.581, 9.4, 22.024], [2.015, 7.806, 19.104], [9.34, 2.488, 19.898], [4.08, 9.405, 22.031], [3.992, 7.053, 19.804], [0.581, 2.681, 23.435], [4.067, 0.586, 19.471], [9.332, 6.631, 23.782], [0.293, 4.334, 16.525], [9.331, 5.261, 22.314], [2.331, 5.268, 22.319], [7.818, 1.097, 19.704], [5.921, 0.363, 20.214], [5.834, 3.827, 23.853], [9.915, 7.801, 19.28], [2.172, 0.08, 20.155], [5.829, 6.634, 23.781], [0.583, 1.433, 21.848], [7.581, 2.679, 23.431], [10.132, 4.555, 14.638], [3.937, 8.558, 16.019], [9.33, 9.071, 23.84], [2.494, 5.435, 20.078], [6.292, 2.253, 16.979], [9.333, 0.018, 22.323], [4.429, 8.968, 18.894], [7.58, 6.674, 21.827], [5.811, 5.588, 17.126], [6.342, 1.505, 15.029], [6.85, 4.069, 16.095], [8.012, 5.286, 14.35], [10.249, 6.005, 11.283], [4.802, 5.9, 15.271], [9.368, 10.402, 20.19], [7.579, 7.44, 19.583], [0.409, 8.717, 14.492], [2.988, 2.388, 19.268], [3.806, 7.36, 14.135], [9.382, 2.976, 17.026], [6.332, 7.537, 17.255], [9.694, 5.538, 17.664], [4.104, 3.788, 14.959], [1.172, 4.256, 12.939], [9.559, 0.804, 16.526], [0.578, 9.359, 19.104]]}, "structure_after_r2SCAN": {"cell_angstrom": [10.5, 10.5, 29.0], "elements": "O O Si Si Si Si O Si O O O Si O O O O O O O O Si Si Si Si O O O O O O O Si O O O O O O Si O Si O O O Si Si Si Si O O Si Si Si O O O Si O O O O O O Si Si Si O O O O O O Hf O O O Hf O Hf O O Hf Hf O Hf O O O O Hf O Hf Hf O O O O O O O O O O O O O O O O Hf O O Hf Hf O Hf O O O O Hf Hf Hf O Hf Hf Hf Hf O O O O O O Hf O O O O Hf Hf O O Hf O O Pb O O O Pb Pb O Sc O O O Pb Pb Pb Sc", "tags": "01000011111001110101001001000010001001101101101111101111101100010011000011211122222122212221112211222121211111121222211212121221121122211211212111111111111111111", "positions_angstrom": [[1.488, 1.186, 6.946], [3.644, 1.592, 9.676], [5.208, 3.607, 6.29], [2.001, 6.512, 8.511], [0.108, 1.765, 7.641], [2.524, 10.424, 6.72], [10.471, 3.519, 11.282], [8.415, 0.789, 11.947], [3.54, 3.631, 11.351], [1.592, 10.232, 10.525], [7.543, 2.159, 11.862], [10.142, 4.735, 7.94], [2.964, 9.984, 8.239], [8.422, 7.89, 10.827], [4.568, 9.744, 10.398], [8.176, 0.124, 13.413], [0.076, 7.246, 5.146], [9.325, 7.388, 13.476], [6.92, 10.474, 6.159], [6.543, 9.058, 15.044], [5.449, 0.636, 6.492], [6.545, 5.991, 6.432], [4.489, 4.922, 11.571], [3.738, 6.014, 6.155], [5.057, 3.62, 7.907], [6.56, 3.658, 9.877], [7.717, 6.801, 5.676], [5.443, 2.107, 5.813], [2.614, 6.814, 5.322], [1.752, 9.341, 5.788], [1.992, 7.47, 9.85], [5.653, 4.68, 8.97], [9.348, 0.839, 7.131], [1.266, 7.563, 7.515], [8.047, 10.412, 10.647], [9.539, 5.99, 7.12], [3.376, 6.123, 7.74], [5.936, 9.914, 12.654], [9.515, 4.661, 10.791], [9.103, 8.836, 6.261], [4.454, 9.993, 12.035], [0.233, 1.632, 9.258], [10.342, 3.314, 7.16], [10.02, 0.902, 11.811], [7.015, 3.61, 11.427], [9.23, 7.217, 6.076], [3.342, 2.05, 11.185], [6.669, -0.192, 14.047], [4.771, 5.475, 10.068], [9.166, 4.566, 9.216], [0.7, 1.125, 10.735], [4.172, 0.146, 9.118], [1.032, 8.736, 10.296], [8.144, 4.728, 11.653], [3.511, 8.975, 12.822], [0.401, 8.37, 11.756], [9.572, 7.403, 11.907], [7.96, 9.428, 8.356], [1.792, 1.954, 11.564], [10.206, 9.006, 9.38], [6.523, 4.466, 5.864], [3.907, 4.44, 5.727], [3.986, 0.092, 5.973], [8.624, 9.165, 9.799], [1.427, 7.761, 5.898], [8.323, 10.082, 6.929], [5.786, 4.208, 12.309], [3.836, 5.978, 12.521], [5.176, 6.732, 5.965], [1.083, 5.178, 8.551], [6.45, 5.825, 8.082], [5.37, 0.556, 8.112], [0.392, 5.792, 18.956], [3.689, 5.94, 17.635], [7.456, 3.671, 21.661], [2.155, 3.24, 16.077], [2.73, 3.842, 17.958], [7.311, 5.153, 18.238], [7.457, 7.452, 23.04], [0.462, 6.205, 21.458], [3.957, 3.676, 21.67], [5.708, 4.787, 21.944], [3.955, 7.454, 23.046], [4.648, 0.543, 17.36], [5.707, -0.457, 21.952], [0.457, 3.676, 21.67], [9.207, 0.906, 23.432], [1.378, 5.465, 17.076], [2.206, 0.91, 23.44], [3.957, 2.206, 23.064], [5.707, 0.908, 23.43], [0.69, 1.581, 19.409], [8.62, 3.68, 18.373], [6.944, 2.43, 18.486], [2.207, 8.603, 23.477], [2.207, 3.355, 23.483], [5.282, 5.556, 19.492], [4.118, 1.099, 12.217], [9.203, 3.351, 23.482], [0.46, 8.93, 21.66], [3.949, 0.957, 21.477], [0.832, 8.588, 16.634], [2.205, 6.16, 23.423], [0.606, 3.421, 18.381], [7.455, 0.953, 21.475], [4.587, 3.386, 17.306], [7.29, 0.076, 17.401], [9.344, 4.864, 19.871], [0.292, 0.433, 17.897], [5.492, 9.065, 16.819], [2.034, 6.999, 14.604], [3.945, 6.206, 21.46], [2.3, 7.265, 16.649], [0.459, 7.453, 23.045], [5.709, 8.599, 23.472], [2.207, -0.451, 21.958], [7.457, 8.926, 21.654], [1.834, 7.441, 18.815], [9.202, 2.094, 19.598], [3.955, 8.93, 21.66], [3.752, 6.803, 19.482], [0.457, 2.206, 23.064], [3.894, 0.257, 19.209], [9.208, 6.156, 23.412], [0.249, 3.826, 16.189], [9.207, 4.786, 21.944], [2.206, 4.793, 21.949], [7.679, 0.704, 19.385], [5.79, -0.035, 19.877], [5.71, 3.352, 23.483], [9.762, 7.411, 18.795], [2.004, -0.32, 19.808], [5.705, 6.159, 23.41], [0.459, 0.958, 21.477], [7.457, 2.204, 23.06], [10.154, 4.399, 14.39], [3.865, 8.406, 15.864], [9.206, 8.596, 23.47], [2.299, 5.049, 19.745], [6.056, 1.967, 16.756], [9.208, -0.457, 21.953], [4.245, 8.69, 18.656], [7.455, 6.199, 21.456], [5.644, 5.323, 17.241], [6.193, 1.115, 14.882], [6.534, 3.807, 15.896], [8.376, 5.741, 15.075], [10.234, 6.046, 11.271], [4.816, 5.823, 15.207], [9.203, 9.961, 19.818], [7.542, 7.224, 19.29], [0.869, 8.883, 14.203], [2.745, 2.055, 19.012], [3.967, 7.328, 14.043], [9.205, 2.529, 16.612], [6.233, 7.306, 17.185], [9.511, 5.127, 17.116], [4.445, 3.757, 14.653], [1.253, 4.499, 12.814], [9.33, 0.348, 16.206], [0.445, 9.0, 18.718]]}, "run_times": ["melt and quench of 2 cells with the learned potential PET-MAD, 64 runs (161 atoms): 2,574 to 8,389 s each on 4 vCPUs (AMD EPYC, Intel Xeon).", "r²SCAN relaxation, 128 runs (161 atoms): 114 to 1,259 s each on 16 vCPUs (AMD EPYC, Intel Xeon).", "HSE06 single point, 4 runs (161 atoms): 429 to 962 s each on 16 vCPUs (AMD EPYC, Intel Xeon)."]}